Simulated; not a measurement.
{"formula": "AgP15", "space_group": "P-1", "property": "spin–orbit splittings at the band edges", "method": {"name": "r²SCAN with spin–orbit coupling", "program": "dft", "known_error": "In our tests on 11 semiconductors with no atom heavier than tellurium, r²SCAN's split-off energies were typically 5% under the measured ones (in Carrier and Wei, arXiv:cond-mat/0403409), while its gaps are usually too narrow, and its spin splittings have had only one test against measurement (Sakano et al., arXiv:1205.3005)."}, "notes": ["The bands, and so the gap, were made self-consistent with spin–orbit coupling, with no atom moved.", "The crystal has an inversion, which with time reversal keeps every level twofold, so no band's spins are split.", "Coordinates of k are in the reciprocal axes of the conventional cell.", "The remaining notes are on the crystal's structure and ground state.", "The gap in r²SCAN+rVV10 is typically 20 to 30% too narrow, by our tests."], "values": {"r²SCAN_gap_without_the_coupling_eV": 1.18, "r²SCAN_gap_with_the_coupling_eV": 1.18, "valence_top_at": "near k = (0.02, 0.34, 0.34)", "conduction_bottom_at": "zone-boundary point k = (0.5, −0.5, 0)", "valence_spin_splitting_meV": 0, "valence_spin_splitting_coefficient_α_eV_Å": 0, "conduction_spin_splitting_meV": 0, "conduction_spin_splitting_coefficient_α_eV_Å": 0}, "structure": {"cell": {"a": 6.986, "b": 8.995, "c": 11.19, "alpha": 100.17, "beta": 99.12, "gamma": 106.04}, "sites": [["Ag", "2i", 0.1678, 0.2754, 0.5006], ["P", "2i", 0.0398, 0.8372, 0.3475], ["P", "2i", 0.0568, 0.4525, 0.2275], ["P", "2i", 0.1099, 0.2362, 0.8538], ["P", "2i", 0.1206, 0.6519, 0.6434], ["P", "2i", 0.1682, 0.8271, 0.0722], ["P", "2i", 0.1813, 0.4949, 0.9027], ["P", "2i", 0.1966, 0.0773, 0.1479], ["P", "2i", 0.2446, 0.6856, 0.3464], ["P", "2i", 0.2684, 0.0797, 0.3506], ["P", "2i", 0.2797, 0.8825, 0.7758], ["P", "2i", 0.3667, 0.5488, 0.6286], ["P", "2i", 0.4111, 0.7758, 0.21], ["P", "2i", 0.459, 0.5674, 0.8262], ["P", "2i", 0.449, 0.9979, 0.651], ["P", "2i", 0.4857, 0.177, 0.095]], "relaxed_in": "r²SCAN+rVV10", "starting_structure": "a calculated one from the Materials Project"}, "ground_state": {"method": "r²SCAN+rVV10", "program": "dft", "energy_above_hull_meV_per_atom": 6, "magnetic_order": "none"}, "notes_on_the_results": {"notes": ["Without the coupling, neither edge is a threefold level that lies clear of the other bands, so no split-off energy is given."]}, "run_times": {"this_property": ["r²SCAN single point (32 atoms, 18 k-points): 18 s on 4 vCPUs (Intel Xeon 6975P-C).", "r²SCAN single point (32 atoms, 72 k-points): 4 s on one H100 GPU.", "r²SCAN single point with band energies, 3 runs (32 atoms, 18 k-points): from 4 s (bands at 30 k-points) to 5 s (bands at 82 k-points) on one H100 GPU, summing to 14 s.", "r²SCAN single point with band energies (32 atoms, 18 k-points, bands at 15 k-points): 47 s on 4 vCPUs (Intel Xeon 6975P-C).", "r²SCAN single point with band energies (32 atoms, 18 k-points, bands at 15 k-points): 8 s on 16 vCPUs (AMD EPYC).", "r²SCAN+SOC single point with band energies (32 atoms, 18 k-points, with a search for the band edges): 83 min on 16 vCPUs (Intel Xeon).", "Together these used 22 vCPU-hours and 18 s of an H100."]}}